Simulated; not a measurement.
{"what": "The passage of one Zn atom through monolayer h-BN with a single B vacancy whose 3 rim atoms are replaced by O.", "series": ["Metals through monolayer h-BN with a single B vacancy whose 3 rim atoms are replaced by O (the metal changes)", "Zn through openings in monolayer h-BN (the opening changes)"], "method": "Plane-wave PAW DFT in our DFT code, with a smooth cutoff about 540 eV, Gaussian smearing of 0.01 eV, a dipole correction and a search for lower electronic states at each minimum and top. Structures, and every value that names no other method, are from r²SCAN+rVV10 on Γ alone, at its own lattice constant. The values of HSE06+rVV10, rev-vdW-DF2, RPBE are single points at those structures, and not their own minima or saddles. HSE06's rVV10 has our DFT code's own fitted damping. RPBE has no dispersion. The periodic cell is neutral, with one guest, and the sheet free-standing, with no substrate, metal film or field. Energies are static, with no zero-point or thermal terms, and with collinear spin and no spin–orbit coupling.", "search": "The learned potential PET-MAD-S 1.6 proposed the structures: it dropped the atom on up to ten spots of each face (or of one, where they're alike) and put it at 16 random places in the sheet, all within 2.3 Å of the defect's middle, and relaxed 7 ways through, of which 1 had its minima relaxed in DFT. The minima and tops given here were then relaxed in r²SCAN+rVV10, with every atom free and the cell fixed, the tops by a climbing elastic band. The atom was also dropped into the widest channel in r²SCAN+rVV10 itself. The path is the lowest over all those hops, which may be joined through copies by symmetry. Hops that looked far lower than the highest weren't climbed. No path was tried on which the atom stays behind in place of one of the sheet's, so a lower route may exist.", "lab_check": "The barriers are unchecked, as we found no measured one for a metal's passage through a known opening. Against related measurements, mostly on supported sheets or bulk crystals, r²SCAN+rVV10 missed two of our marks. Taking a top under the free atom's energy plus 0.3 eV as passable, it gave 4 of 5 reported outcomes (3 of them inferred with DFT's help), but not the only one that was blocked, Au at bilayer silica. For K on graphene it gave a binding 46% (0.46 eV) stronger, and a height just over 7% lower, than those on graphite, against marks of 25% and 7%. It met our marks on 6 bond lengths in graphene's holes (1.2% off on average; 4 are EXAFS fits of N-doped carbon powders) and on adatoms' sites and magnetism (5 of 6 right, but not Co's site).", "known_errors": "The search can miss a lower path or minimum. A second one, with other random starts and twice the effort, moved 5 of 58 random cases' barriers by over 0.1 eV: one down by 0.4 eV (53%), and four up by 8 to 14%. Another learned potential led DFT to a barrier over 0.1 eV lower in 2 of 27 (by 4 to 5%), and to such a deeper minimum in 1 of 28 (by 7% of its binding). Cells about twice as large moved 10 barriers by 0.05 eV on average (1.5% of their mean, but 45% of the smallest), and their binding energies by up to 7%, though the cases that depend most on the k-mesh weren't among them. In 4 cases VASP, on the same structures, differed by up to 0.02 eV in the barrier (at most 8%) and up to 0.13 eV in the binding energy (29% of that one).", "definitions": "A minimum counts if the guest has pulled none of the sheet's atoms from its place and lies within 3.1 Å of the defect's axis, or else only where no other was found. A landing is the lowest such one that an atom dropped from that side relaxed into, which can lie within the sheet, or at which the proposed paths stopped at over 0.5 Å from the middle on that side, if the way from there has the same top. A barrier is the path's top over that landing, so it leaves out the energy to get away again afterwards. The binding energy is the free atom's and the empty sheet's, less that of the deepest minimum that counts, which needn't lie on the path. A height is over the sheet's middle plane, as that lies about the atom. The solid metal is hcp Zn.", "empty_sheet": {"cell": "O3B35N33", "unstrained_lattice_constant_A": 2.499, "faces_are_alike": true, "widest_straight_channel_radius_to_the_nuclei_A": 1.54, "buckling_A": 0.01, "cell_moment_muB": {"r²SCAN+rVV10": 0.0, "HSE06+rVV10": 0.0, "rev-vdW-DF2": 0.0, "RPBE": 0.0}, "highest_filled_and_lowest_empty_level_from_the_upper_vacuum_eV": {"r²SCAN+rVV10": [-6.14, -0.83], "HSE06+rVV10": [-6.69, -1.02]}, "about": "This is the lowest form that was found from starts near the plain cut. One whose atoms have hopped to other sites could be lower.", "largest_move_as_the_opening_relaxed_A": 0.1}, "free_atom_moment_muB": {"r²SCAN+rVV10": 0.0, "HSE06+rVV10": 0.0, "rev-vdW-DF2": 0.0, "RPBE": 0.0}, "energies": {"barrier_from_above_eV": {"r²SCAN+rVV10": 5.09, "HSE06+rVV10": 5.28, "rev-vdW-DF2": 5.25, "RPBE": 5.39}, "binding_energy_eV": {"r²SCAN+rVV10": 0.17, "HSE06+rVV10": 0.15, "rev-vdW-DF2": 0.12, "RPBE": -0.15}, "top_over_the_free_atom_eV": {"r²SCAN+rVV10": 4.91, "HSE06+rVV10": 5.13, "rev-vdW-DF2": 5.13, "RPBE": 5.55}, "deepest_minimum_over_the_solid_metal_eV": {"r²SCAN+rVV10": 1.51}, "top_over_the_solid_metal_eV": {"r²SCAN+rVV10": 6.6}, "deepest_minimum_over_an_adatom_on_the_perfect_sheet_eV": {"r²SCAN+rVV10": -0.03, "HSE06+rVV10": -0.01, "rev-vdW-DF2": 0.0, "RPBE": 0.06}, "top_over_an_adatom_on_the_perfect_sheet_eV": {"r²SCAN+rVV10": 5.06, "HSE06+rVV10": 5.27, "rev-vdW-DF2": 5.25, "RPBE": 5.45}}, "agreement": {"barrier_from_above": "The 4 functionals span 0.30 eV (6% of r²SCAN+rVV10's value), and agree on the sign.", "binding_energy": "The 4 functionals span 0.32 eV (188% of r²SCAN+rVV10's value), and differ in sign.", "top_over_the_free_atom": "The 4 functionals span 0.64 eV (13% of r²SCAN+rVV10's value), and agree on the sign."}, "rates": {"about": "log₁₀ of the passages a second of an atom at the upper landing, by Arrhenius's law with an assumed, and not calculated, attempt frequency of 10¹³ per second. It leaves out getting away on the far side, and the atom's leaving by easier ways.", "at_100_C": {"r²SCAN+rVV10": -55.7, "HSE06+rVV10": -58.3, "rev-vdW-DF2": -57.9, "RPBE": -59.8, "spread_in_decades": 4.1}, "at_400_C": {"r²SCAN+rVV10": -25.1, "HSE06+rVV10": -26.5, "rev-vdW-DF2": -26.3, "RPBE": -27.4, "spread_in_decades": 2.2}}, "landing_from_above": {"height_A": 2.79, "nearest_neighbours_A": {"O": [3.18, 3.2, 3.2]}, "guest_hirshfeld_moment_muB": 0.0, "guest_bader_charge_e": 0.03, "largest_move_of_a_sheet_atom_A": 0.03, "cell_moment_muB": {"r²SCAN+rVV10": 0.0, "HSE06+rVV10": 0.0, "rev-vdW-DF2": 0.0, "RPBE": 0.0}, "highest_filled_and_lowest_empty_level_from_the_upper_vacuum_eV": {"r²SCAN+rVV10": [-5.73, -0.99], "HSE06+rVV10": [-5.84, -1.13]}}, "top_of_the_path": {"height_A": -1.07, "nearest_neighbours_A": {"O": [1.81, 1.95, 1.95]}, "guest_hirshfeld_moment_muB": 0.2, "guest_bader_charge_e": 1.13, "largest_move_of_a_sheet_atom_A": 1.44, "cell_moment_muB": {"r²SCAN+rVV10": 0.0, "HSE06+rVV10": 0.0, "rev-vdW-DF2": 0.0, "RPBE": 0.0}, "highest_filled_and_lowest_empty_level_from_the_upper_vacuum_eV": {"r²SCAN+rVV10": [-3.58, -3.2], "HSE06+rVV10": [-3.98, -2.93]}, "energy_of_bending_the_sheet_alone_eV": 6.37}, "path": {"about": "From above to below, in r²SCAN+rVV10. Energies count from the landing from above, and the images' include the smearing's entropy.", "steps": [{"minimum_eV": 0.0, "height_A": 2.79, "nearest_neighbours_A": {"O": [3.18, 3.2, 3.2]}}, {"hop": "climbed", "top_eV": 5.09, "images_height_A": [2.79, 2.62, 1.86, 0.95, -0.05, -1.07, -1.61, -2.35, -2.79], "images_eV": [0.0, 0.05, 0.57, 2.34, 4.35, 5.11, 1.77, 0.12, 0.0], "images_cell_moment_muB": [0, 0, 0, 0, 0, 0, 0, 0, 0]}, {"minimum_eV": 0.0, "height_A": -2.79, "nearest_neighbours_A": {"O": [3.18, 3.2, 3.2]}}], "crosses_this_far_from_the_axis_A": 0.4}, "structures": {"about": "Cartesian positions in Å, from r²SCAN+rVV10, of the guest and of 24 of the sheet's atoms about its way.", "cell": [[14.996, 0.0, 0.0], [-7.498, 12.987, 0.0], [0.0, 0.0, 14.0]], "empty": ["O 1.34 -0.77 0.00", "B -1.22 2.17 0.00", "O 0.00 1.54 0.00", "N -1.25 3.62 0.00", "B 1.27 -2.14 0.00", "N 2.51 -2.89 0.00", "B 2.49 -0.03 0.00", "N 3.76 -0.73 0.00", "B 1.22 2.17 0.00", "N 2.46 1.42 0.00", "B 0.00 4.34 0.00", "N 1.25 3.62 0.00", "B 3.76 -2.17 0.00", "B 3.72 2.15 0.00", "N -3.76 -0.73 0.00", "B -3.76 -2.17 0.00", "N -2.51 -2.89 0.00", "B -2.49 -0.03 0.00", "O -1.34 -0.77 0.00", "B -3.72 2.15 0.00", "N -2.46 1.42 0.00", "B 0.00 -4.30 0.00", "B -1.27 -2.14 0.00", "N 0.00 -2.84 0.00"], "landing_from_above": ["Zn -0.05 -0.02 2.78", "O 1.34 -0.77 -0.01", "B -1.22 2.17 -0.01", "O 0.00 1.54 -0.01", "N -1.25 3.62 0.00", "B 1.27 -2.14 0.00", "N 2.51 -2.89 0.00", "B 2.49 -0.03 0.00", "N 3.76 -0.73 0.01", "B 1.22 2.17 0.00", "N 2.46 1.42 0.01", "B 0.00 4.34 0.00", "N 1.25 3.62 0.00", "B 3.76 -2.17 0.01", "B 3.72 2.15 0.01", "N -3.76 -0.73 -0.02", "B -3.76 -2.17 -0.02", "N -2.51 -2.89 -0.02", "B -2.49 -0.03 -0.02", "O -1.34 -0.77 -0.03", "B -3.72 2.15 0.00", "N -2.46 1.42 -0.01", "B 0.00 -4.30 0.00", "B -1.27 -2.14 -0.02", "N 0.00 -2.84 -0.01"], "top_of_the_path": ["Zn -0.16 -0.10 -1.32", "O 1.39 -0.76 -0.33", "B -1.26 2.17 -0.13", "O 0.04 1.58 -0.34", "N -1.24 3.60 0.00", "B 1.25 -2.17 -0.13", "N 2.50 -2.88 0.00", "B 2.56 0.00 -0.16", "N 3.77 -0.71 -0.01", "B 1.27 2.22 -0.16", "N 2.49 1.44 -0.17", "B 0.00 4.34 0.03", "N 1.27 3.62 -0.01", "B 3.75 -2.17 0.03", "B 3.77 2.17 -0.06", "N -3.76 -0.76 0.07", "B -3.79 -2.19 0.10", "N -2.54 -2.88 0.07", "B -2.38 -0.25 -0.09", "O -1.73 -1.00 -1.38", "B -3.68 2.09 -0.04", "N -2.40 1.34 -0.12", "B -0.03 -4.23 -0.04", "B -1.41 -1.94 -0.09", "N -0.04 -2.75 -0.11"]}, "run_times": ["relaxation with r²SCAN+rVV10 in our DFT code (2 atoms): 4 s on 8 vCPUs (AMD EPYC).", "starting structures, relaxed by the learned potential PET-MAD-S 1.6 (71 atoms): 59 s on 4 vCPUs (AMD EPYC).", "r²SCAN+rVV10 relaxations in our DFT code, with searches for lower electronic states, 10 runs (71 to 72 atoms): 30 to 110 s each on 16 vCPUs (AMD EPYC).", "a search for resting places and paths, by the learned potential PET-MAD-S 1.6 (72 atoms): 583 s on 8 vCPUs (Intel Xeon).", "r²SCAN+rVV10 climbing elastic band in our DFT code, with a search for lower electronic states at its top (72 atoms): 433 s on 16 vCPUs (AMD EPYC).", "single points in our DFT code, with searches for lower electronic states, by r²SCAN+rVV10, rev-vdW-DF2, RPBE, 4 runs (1 to 72 atoms): 28 to 207 s each on 16 vCPUs (AMD EPYC).", "HSE06+rVV10 single point in our DFT code, started from r²SCAN+rVV10's, with searches for lower electronic states, 4 runs (1 to 72 atoms): 15 to 20 s each on one H200.", "single points in our DFT code, with searches for lower electronic states, by r²SCAN+rVV10 (71 atoms): 49 s on 16 vCPUs (AMD EPYC).", "r²SCAN+rVV10 relaxation of the solid metal in our DFT code (2 atoms): 17 s on 8 vCPUs (AMD EPYC)."]}